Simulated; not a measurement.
{"formula": "HfMoO4", "space_group": "I4_1/amd", "property": "dielectric response", "method": {"name": "r²SCAN+U (U = 2.7 eV on Mo) finite displacements for the vibrations and the Born charges, by forces and Berry phases, and HSE06 perturbation theory for the electronic permittivity, at 0 K, in its magnetic order", "program": "dft", "known_error": "In our tests of this method on magnetic insulators in which HSE06 gave a value, most of them with a U, the electronic permittivity was typically 5% from the measured one (12 crystals, whose mean errors reached 10%), and the static one typically 7% (15, many measured at room temperature, whose mean errors reached 21%), but no tested crystal had a moment on a 4d or 5d metal."}, "notes": ["Perturbation theory here doesn't take r²SCAN with spin, so the electronic permittivity is HSE06's, on the same structure.", "The indices and the reflectance, at normal incidence, hold well below the gap and above the vibrations, and the polarisability is by Clausius and Mossotti's relation. A single permittivity is a mean over directions, and the single index and the reflectance follow from the mean electronic permittivity. The principal indices are listed lowest first, and the birefringence is their spread.", "Tensors have x along a and y in the plane of a and b, and a Born tensor is that of the atom at its site's listed position, with a row for each direction of the field.", "The listed frequencies are harmonic, at Γ and transverse, with each degenerate set given once, and a negative one is imaginary. Stability away from Γ wasn't calculated.", "The values leave out spin–orbit coupling.", "The remaining notes are on the crystal's structure and ground state.", "The gap in r²SCAN+U may be too narrow, but a U on Mo or W can also open a gap in a crystal that is really a metal.", "r²SCAN+U can choose the wrong magnetic order, or give one to a crystal that really has none."], "caution": "The crystal's structure or ground state is in some doubt; see the notes after the results.", "structure": {"origin_choice": 2, "cell": {"a": 5.002, "c": 10.005}, "sites": [["Hf", "4a", 0, 0.75, 0.125], ["Mo", "4b", 0, 0.25, 0.375], ["O", "16f", 0.2544, 0, 0]], "relaxed_in": "r²SCAN+U (U = 2.7 eV on Mo)", "starting_structure": "a calculated one from the Alexandria database"}, "values": {"static_permittivity": null, "electronic_permittivity": 5.61, "ionic_permittivity": null, "refractive_index": 2.37, "principal_refractive_indices": [2.358, 2.358, 2.387], "birefringence": 0.029, "reflectance_below_the_gap": 0.165, "electronic_polarisability_Å3_per_formula_unit": 9.05, "static_permittivity_tensor": null, "electronic_permittivity_tensor": [[5.56, 0, 0], [0, 5.56, 0], [0, 0, 5.7]], "born_charges_e": [{"site": "Hf", "mean": 5.6, "tensor": [[5.75, 0, 0], [0, 5.75, 0], [0, 0, 5.29]]}, {"site": "Mo", "mean": 5.04, "tensor": [[4.9, 0, 0], [0, 4.9, 0], [0, 0, 5.32]]}, {"site": "O", "mean": -2.66, "tensor": [[-2.68, 0, 0], [0, -2.64, -0.26], [0, -0.2, -2.65]]}], "infrared_active_frequencies_cm-1": [141, 217, 333, 344, 357, 483, 604], "permittivity_that_each_adds": null, "other_optical_frequencies_cm-1": [-56, 128, 135, 175, 194, 259, 324, 325, 344, 472, 577, 589, 597, 613, 667, 685, 699], "highest_polar_longitudinal_frequency_cm-1": 651}, "ground_state": {"method": "r²SCAN+U", "program": "dft", "energy_above_hull_meV_per_atom": 50, "magnetic_order": "ferromagnetic"}, "notes_on_the_results": {"notes": ["The static permittivity is too unsure to count as a result. A vibration at Γ is imaginary, at 56i cm⁻¹, so in r²SCAN+U the crystal would distort, unless zero-point motion or heat holds it. The ions' response holds only at a minimum. Moving the atoms along the vibration at 56i cm⁻¹ would lower the space group to I4_1/a. As calculated, the static permittivity would be 23.4 in the plane of a and b and 23.1 along c, with a mean of 23.3.", "The lowest optical vibration's kinetic energy is 100% O, and the highest one's 100% O.", "The structure's symmetry forbids piezoelectricity.", "For comparison, the crystal was relaxed again and calculated wholly in PBEsol, with a U of 4.38 eV on Mo. Its volume there is 1.0% smaller. Its gap on the k-mesh is then 2.85 eV. That gives a mean electronic permittivity of 6.26 and a static one of 23.1, with the lowest vibration at 106 cm⁻¹. That relaxation, and any run in PBEsol with phonons or Berry phases, count in this record's times, but not in its values.", "The remaining notes are on the crystal's structure and ground state.", "The gap depends on the magnetic order: on the k-points of the final runs in r²SCAN+U, an order with opposed spins at +1.9 meV per Mo has a gap about 0.4 eV wider than the given order's.", "A U works against bonds between atoms of Mo or W, and favours moments in their place. In this crystal, atoms of Mo or W have moments, and their polyhedra share edges or faces. Not all such neighbours really bond. But if these do, their moments, their couplings and the gap may be false, and a form with shorter bonds may be more stable. An oxide may also seem much more stable than it is: of 36 with such moments, the U lowered the energy above the hull in 28, and by over 100 meV per atom in 11."]}, "run_times": {"this_property": ["r²SCAN+U finite-difference Γ-point phonons with their ground state (12 atoms, 75 k-points, spin-polarised): 56 s on 16 vCPUs (Intel Xeon).", "r²SCAN+U single point with Berry-phase polarisation, 5 runs (12 atoms, 5×5×5 k-mesh, spin-polarised): 14 to 43 s each on 4 vCPUs (Intel Xeon), summing to 2.5 min.", "r²SCAN+U single point with Berry-phase polarisation, 3 runs (12 atoms, 5×5×5 k-mesh, spin-polarised): 8 to 17 s each on 16 vCPUs, summing to 34 s.", "HSE06 single point (12 atoms, 16 k-points, spin-polarised): 27 s on 16 vCPUs (Intel Xeon).", "HSE06 DFPT permittivity and Born charges with their ground state (12 atoms, 16 k-points, further k-points of its own for the field's response, spin-polarised): 5.5 min on 16 vCPUs (Intel Xeon).", "PBEsol+U single point, 5 runs (12 atoms, spin-polarised): from 5 s (75 k-points) to 22 s (400 k-points) on 4 vCPUs, summing to 52 s.", "PBEsol+U search for the lowest filling of the orbitals, 2 runs (12 atoms, 16 k-points, spin-polarised, light settings): 4 to 6 s each on 4 vCPUs (Intel Xeon).", "PBEsol+U relaxation (12 atoms, 75 k-points, spin-polarised, 5 steps): 15 s on 4 vCPUs (Intel Xeon).", "PBEsol+U single point with band energies, 3 runs (12 atoms, 400 k-points, spin-polarised): from 23 s (bands at 22 k-points) to 33 s (bands at 63 k-points) on 4 vCPUs (Intel Xeon), summing to 84 s.", "PBEsol+U DFPT Γ-point phonons, permittivity and Born charges with their ground state (12 atoms, 75 k-points, further k-points of its own for the field's response, spin-polarised): 40 s on 16 vCPUs (Intel Xeon).", "Together these used 2.5 vCPU-hours."]}}